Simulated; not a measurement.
{"material": "HgPt2Se3", "space_group": "P-3m1 (164)", "method": "Plane-wave PAW DFT in our DFT code, on a perfect, fully ordered crystal, which may really be disordered, or stable only at another pressure or temperature. The main method, r²SCAN, relaxed it at 0 K within its space group, and searched its primitive cell for a lower electronic or magnetic state. Its Fermi surface is in r²SCAN, PBEsol, LAK (the meta-GGA of Lebeda, Aschebrock and Kümmel), HSE06 and r²SCAN with spin–orbit coupling, all from that structure and any moments, with no further search. Spin–orbit coupling is left out unless it's named. The interpolated bands were cut into sheets at a row of energies, for a thermal mean at 295 K, and Chambers's formula was summed over the electrons' semiclassical orbits on them, without magnetic breakdown. Except in any section on phonons, the scattering isn't calculated. Every state is assumed to have either the same mean free path λ or the same relaxation time, whose size then cancels from the weak-field Hall coefficient.", "definitions": "The Hall tensor R is that of E = (R B) × J, and is negative for electrons. Its mean is a third of its trace. The Hall density is 1/|eR|, from that mean, and counts the carriers only for a single round pocket. ρλ is the resistivity times an equal path, and its mean is that of the mean conductivity. The Hall mobility is the size of the mean R over the mean resistivity, so in an anisotropic metal it mixes directions. It's left out where the anisotropy is extreme, or puts it above the mobility for every choice of axes. The ballistic conductance is per area of the named plane. x lies along a, y in the plane of a and b, and z at right angles to both.", "tests": "Our tests, as shares of a Hall tensor's largest component (or of 0.5e-10 m³/C, if that is more), for assumed scattering: in the main method, finer meshes and sheets moved about 4,000 metals' tensors at 0 K by a median 0.3%, about one in 100 by over 10%, and the worst by 56%. Our own sum over the triangles stands in for the orbits where the usual sheets failed, where ρλ differs over tenfold between directions, or where the tensors at 0 and 295 K lie very far apart. In PBEsol, VASP with BoltzTraP2 repeated 131 cells of up to 8 atoms within a median 2.5% for equal paths and 5% for equal times, though a tenth were over about 20% off, and the worst 73%. The finer settings moved the mean transverse magnetoresistance at 100 T nm by a median 0.3% of itself and up to 20%, where it's over 0.001%. HSE06's k-mesh is twice as coarse as the others', and neither it nor the phonons' meshes were tested.", "lab_check": "Our Hall coefficients missed their lab check, which was fixed beforehand for equal paths. In 15 nonmagnetic compounds at room temperature, two of them silicides and none an aluminide, the main method's differed from the measured ones by a median 59%, with one sign wrong, and 5 of 14 elements' signs were wrong too. For equal times the compounds' differed by 57%, with no sign wrong. With the phonons' own scattering they differed by 39%, with no sign wrong, in the 14 that gave a value. Most of the measurements are of films or were read off figures, and three doubtful ones were left out. Other studies of three of our worst misses, which we looked for only afterwards, differ from those used by up to tenfold and lie nearer to ours, so these figures may overstate our errors up to twofold.", "doubts": ["Some of these results are doubtful; see the notes after them."], "with_the_phonons'_scattering": "Its phonons weren't calculated, so its stability is unchecked too.", "Hall_coefficient_at_295_K_for_assumed_scattering_1e-10_m3_C": {"r²SCAN": {"equal_mean_free_paths": {"field along a": -14.9, "field along c": -35.5, "mean": -21.7}, "equal_relaxation_times": {"field along a": -105.0, "field along c": -95.8, "mean": -102.0}}, "PBEsol": {"equal_mean_free_paths": {"field along a": -16.7, "field along c": -21.6, "mean": -18.3}, "equal_relaxation_times": {"field along a": -92.1, "field along c": -69.6, "mean": -84.6}}, "LAK": {"equal_mean_free_paths": {"field along a": -21.1, "field along c": -57.8, "mean": -33.3}, "equal_relaxation_times": {"field along a": -116.0, "field along c": -120.0, "mean": -117.0}}, "HSE06": {"equal_mean_free_paths": {"field along a": -13.1, "field along c": -43.2, "mean": -23.1}, "equal_relaxation_times": {"field along a": -102.0, "field along c": -101.0, "mean": -102.0}}, "r²SCAN with spin–orbit coupling": {"equal_mean_free_paths": {"field along a": -19.1, "field along c": -40.2, "mean": -26.1}, "equal_relaxation_times": {"field along a": -104.0, "field along c": -99.9, "mean": -103.0}}}, "its_mean_for_equal_paths": {"sign": "All 5 methods with a value have it negative, though they share that assumption.", "range_across_methods_1e-10_m3_C": 15.0, "as_percent_of_their_mean_size": 61.0}, "from_that_mean": {"r²SCAN": {"sign": "as of electrons", "Hall_density_1e22_per_cm3": 0.287, "Hall_density_per_atom": 0.0618, "Hall_mobility_for_each_nm_of_path_cm2_V_s": 2.62}, "PBEsol": {"sign": "as of electrons", "Hall_density_1e22_per_cm3": 0.341, "Hall_density_per_atom": 0.0733, "Hall_mobility_for_each_nm_of_path_cm2_V_s": 2.62}, "LAK": {"sign": "as of electrons", "Hall_density_1e22_per_cm3": 0.187, "Hall_density_per_atom": 0.0403, "Hall_mobility_for_each_nm_of_path_cm2_V_s": 3.51}, "HSE06": {"sign": "as of electrons", "Hall_density_1e22_per_cm3": 0.27, "Hall_density_per_atom": 0.0582, "Hall_mobility_for_each_nm_of_path_cm2_V_s": 2.83}, "r²SCAN with spin–orbit coupling": {"sign": "as of electrons", "Hall_density_1e22_per_cm3": 0.239, "Hall_density_per_atom": 0.0514, "Hall_mobility_for_each_nm_of_path_cm2_V_s": 3.08}}, "by_band_in_r²SCAN_for_equal_paths": {"about": "The bands near the Fermi level, upwards in energy, but for those with next to no part. Two that a screw axis sticks together on a face of the zone count as one.", "bands": [{"percent_of_the_conductivity": 47.7, "part_of_the_mean_Hall_coefficient_1e-10_m3_C": 93.4}, {"percent_of_the_conductivity": 52.3, "part_of_the_mean_Hall_coefficient_1e-10_m3_C": -115.0}]}, "magnetoresistance": {"about": "The rise of the resistivity in a field, in % and to no finer than 0.001, for equal paths. It depends only on the field times the path. A mean is over fields and currents along x, y and z. These values have no lab check.", "transverse_mean": {"r²SCAN": {"100 T nm": 10.0, "1000 T nm": 290.0}, "PBEsol": {"100 T nm": 9.1, "1000 T nm": 240.0}, "LAK": {"100 T nm": 11.0, "1000 T nm": 320.0}, "HSE06": {"100 T nm": 10.0, "1000 T nm": 310.0}, "r²SCAN with spin–orbit coupling": {"100 T nm": 9.6, "1000 T nm": 290.0}}, "longitudinal_mean": {"r²SCAN": {"100 T nm": 3.8, "1000 T nm": 35.0}, "PBEsol": {"100 T nm": 3.7, "1000 T nm": 37.0}, "LAK": {"100 T nm": 3.9, "1000 T nm": 34.0}, "HSE06": {"100 T nm": 3.9, "1000 T nm": 38.0}, "r²SCAN with spin–orbit coupling": {"100 T nm": 3.3, "1000 T nm": 34.0}}, "in_r²SCAN_at_100_T_nm": {"field along x": {"current along x": 4.2, "current along y": 10.0, "current along z": 11.0}, "field along y": {"current along x": 11.0, "current along y": 3.8, "current along z": 10.0}, "field along z": {"current along x": 9.6, "current along y": 9.6, "current along z": 3.4}}}, "Fermi_surface": {"r²SCAN": {"rho_lambda_1e-16_ohm_m2": {"along a": 71.9, "along c": 121.0, "mean": 83.1}, "mean_speed_1e5_m_s": 5.23, "ballistic_conductance_1e15_S_m2": {"(0001)": 0.073, "(10-10)": 0.0988, "(11-20)": 0.0991, "(10-11)": 0.084}}, "PBEsol": {"rho_lambda_1e-16_ohm_m2": {"along a": 58.4, "along c": 117.0, "mean": 70.0}, "mean_speed_1e5_m_s": 4.99, "ballistic_conductance_1e15_S_m2": {"(0001)": 0.0805, "(10-10)": 0.12, "(11-20)": 0.12, "(10-11)": 0.0974}}, "LAK": {"rho_lambda_1e-16_ohm_m2": {"along a": 85.1, "along c": 124.0, "mean": 95.1}, "mean_speed_1e5_m_s": 5.34, "ballistic_conductance_1e15_S_m2": {"(0001)": 0.0676, "(10-10)": 0.0844, "(11-20)": 0.0848, "(10-11)": 0.0749}}, "HSE06": {"rho_lambda_1e-16_ohm_m2": {"along a": 73.3, "along c": 106.0, "mean": 81.7}, "mean_speed_1e5_m_s": 6.0, "ballistic_conductance_1e15_S_m2": {"(0001)": 0.0789, "(10-10)": 0.0983, "(11-20)": 0.0985, "(10-11)": 0.0875}}, "r²SCAN with spin–orbit coupling": {"rho_lambda_1e-16_ohm_m2": {"along a": 74.0, "along c": 120.0, "mean": 84.9}, "mean_speed_1e5_m_s": 4.91, "ballistic_conductance_1e15_S_m2": {"(0001)": 0.0725, "(10-10)": 0.0961, "(11-20)": 0.0966, "(10-11)": 0.0825}}}, "at_0_K": {"Hall_coefficient_1e-10_m3_C": {"r²SCAN": {"equal_mean_free_paths": {"field along a": 43.6, "field along c": -23.8, "mean": 21.1}, "equal_relaxation_times": {"field along a": -114.0, "field along c": -115.0, "mean": -115.0}}, "PBEsol": {"equal_mean_free_paths": {"field along a": 27.3, "field along c": -12.6, "mean": 14.0}, "equal_relaxation_times": {"field along a": -104.0, "field along c": -79.8, "mean": -95.6}}, "LAK": {"equal_mean_free_paths": {"field along a": -3.52, "field along c": -87.5, "mean": -31.5}, "equal_relaxation_times": {"field along a": -126.0, "field along c": -144.0, "mean": -132.0}}, "HSE06": {"equal_mean_free_paths": {"field along a": 17.2, "field along c": -41.6, "mean": -2.4}, "equal_relaxation_times": {"field along a": -109.0, "field along c": -117.0, "mean": -112.0}}, "r²SCAN with spin–orbit coupling": {"equal_mean_free_paths": {"field along a": 30.7, "field along c": -37.9, "mean": 7.84}, "equal_relaxation_times": {"field along a": -112.0, "field along c": -125.0, "mean": -116.0}}}, "largest_change_of_a_component_with_finer_meshes_and_sheets_in_r²SCAN": {"equal_mean_free_paths": {"1e-10_m3_C": 0.088, "percent_of_the_largest_component": 0.2}, "equal_relaxation_times": {"1e-10_m3_C": 0.37, "percent_of_the_largest_component": 0.3}}}, "copper_calculated_likewise": {"Hall_coefficient_at_295_K_1e-10_m3_C": {"with_the_phonons'_scattering": {"r²SCAN": -0.399, "PBEsol": -0.389, "RPBE": -0.477}, "equal_mean_free_paths": {"r²SCAN": -0.357, "PBEsol": -0.358, "LAK": -0.35, "HSE06": -0.375}, "equal_relaxation_times": {"r²SCAN": -0.452, "PBEsol": -0.453, "LAK": -0.444, "HSE06": -0.472}}, "transverse_magnetoresistance_at_100_T_nm_percent": {"r²SCAN": 0.027, "PBEsol": 0.027, "LAK": 0.027, "HSE06": 0.028}}, "structure_in_r²SCAN": {"conventional_cell": {"lengths_A": [7.4328, 7.4328, 5.4005], "angles_deg": [90.0, 90.0, 120.0]}, "primitive_vectors_A": [[7.4328, 0.0, 0.0], [-3.7164, 6.437, 0.0], [0.0, 0.0, 5.4005]], "fractional_sites": [["Hg", 0.3333, 0.6667, 0.3474], ["Hg", 0.6667, 0.3333, 0.6526], ["Pt", 0.0, 0.0, 0.0], ["Pt", 0.5, 0.0, 0.0], ["Pt", 0.0, 0.5, 0.0], ["Pt", 0.5, 0.5, 0.0], ["Se", 0.1722, 0.8278, 0.7639], ["Se", 0.1722, 0.3444, 0.7639], ["Se", 0.6556, 0.8278, 0.7639], ["Se", 0.8278, 0.1722, 0.2361], ["Se", 0.3444, 0.1722, 0.2361], ["Se", 0.8278, 0.6556, 0.2361]]}, "notes_on_the_results": {"doubts": ["In HSE06 the program found a gap on its coarse mesh, and warned that it may be false.", "In r²SCAN its bands' parts of the mean Hall coefficient for equal paths nearly cancel, so unequal scattering could change even its sign."]}, "run_times": ["r²SCAN relaxation of the crystal, with a search for lower electronic states, in our DFT code (12 atoms): 321 s on 32 vCPUs (Intel Xeon).", "r²SCAN Fermi sheets at 295 K, with their orbits in a magnetic field, in our DFT code (12 atoms): 169 s on 16 vCPUs (Intel Xeon).", "r²SCAN Fermi sheets at 0 K, with their orbits in a magnetic field, in our DFT code, 2 runs (12 atoms): 41 to 63 s each on 16 vCPUs (AMD EPYC, Intel Xeon).", "PBEsol Fermi sheets at 295 K, with their orbits in a magnetic field, in our DFT code (12 atoms): 284 s on 16 vCPUs (Intel Xeon).", "PBEsol Fermi sheets at 0 K, with their orbits in a magnetic field, in our DFT code (12 atoms): 140 s on 16 vCPUs (Intel Xeon).", "LAK Fermi sheets at 295 K, with their orbits in a magnetic field, in our DFT code (12 atoms): 219 s on 16 vCPUs (Intel Xeon).", "LAK Fermi sheets at 0 K, with their orbits in a magnetic field, in our DFT code (12 atoms): 36 s on 16 vCPUs (AMD EPYC).", "HSE06 Fermi sheets at 295 K, with their orbits in a magnetic field, in our DFT code (12 atoms): 301 s on 16 vCPUs (Intel Xeon).", "HSE06 Fermi sheets at 0 K, with their orbits in a magnetic field, in our DFT code (12 atoms): 252 s on 16 vCPUs (Intel Xeon).", "r²SCAN with spin–orbit coupling Fermi sheets at 295 K, with their orbits in a magnetic field, in our DFT code (12 atoms): 402 s on 16 vCPUs (Intel Xeon).", "r²SCAN with spin–orbit coupling Fermi sheets at 0 K, with their orbits in a magnetic field, in our DFT code (12 atoms): 132 s on 16 vCPUs (AMD EPYC)."]}